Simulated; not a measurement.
{"formula": "Y4Bi3As", "space_group": "Cmmm", "property": "orbital make-up of the electronic states", "method": {"name": "r²SCAN+rVV10, with Löwdin's projections of the states", "program": "our DFT code", "known_error": "In our tests on 61 crystals, our DFT code and VASP agreed within 0.05 eV on a centre and 1 point on a share nine times in ten, but another choice of orbitals often changes a share by 10 to 60% of itself, and typically moves a centre by 0.1 eV, or by 0.3 for an early metal's d and 0.7 for a metal's p."}, "notes": ["Our DFT code projects the states on free atoms' orbitals, made orthogonal by Löwdin's method, and our own script averages over energy, so counts and shares are approximate.", "A shell's centre is the mean energy of the middle 80% of its filled states, over all its element's atoms, and its marks are the means around their 10% and 90% points. Its count includes its share of the bonds, so a formally empty shell has one too.", "Energies are from the Fermi level, and states are counted down to −17 eV. A shell may have gaps between its marks, so its centre is a mean and needn't be a level. Weight in a distant band can pull a mark far out, and the centre too.", "Densities of states are of both spins, and are converged to about 5%, except beside narrow peaks and in dips. Those at the Fermi level are averaged over about 0.1 eV, so beside a steep edge they take in its tail.", "The rest of the states lies in shells that aren't named, such as most elements' outer s, or in no orbital, as between the atoms. Most metals' empty p shells aren't projected on, so their neighbours' counts and shares take in part of that weight.", "The d shell of Y is wide enough to take in part of the neighbours' states, so its weight in the filled states and at the Fermi level can be too high.", "These states are calculated without spin–orbit coupling, which would split Bi 6p."], "structure": {"cell": {"a": 8.756, "b": 12.348, "c": 4.35}, "sites": [["Y", "4g", 0.2353, 0, 0], ["Y", "4j", 0, 0.2421, 0.5], ["Bi", "2c", 0.5, 0, 0.5], ["Bi", "4e", 0.25, 0.25, 0], ["As", "2d", 0, 0, 0.5]], "relaxed_in": "r²SCAN+rVV10", "starting_structure": "a calculated one from the Alexandria database"}, "values": {"filled_shells": {"Y 4d": {"electrons_per_atom": 1.9, "centre_eV": null, "lower_mark_eV": null, "upper_mark_eV": -1.0}, "Bi 6s": {"electrons_per_atom": 1.6, "centre_eV": -10.82, "lower_mark_eV": -11.3, "upper_mark_eV": -10.1}, "Bi 6p": {"electrons_per_atom": 3.9, "centre_eV": -2.27, "lower_mark_eV": -3.7, "upper_mark_eV": -1.0}, "As 4s": {"electrons_per_atom": 1.6, "centre_eV": -10.66, "lower_mark_eV": -11.0, "upper_mark_eV": -10.3}, "As 4p": {"electrons_per_atom": 4.0, "centre_eV": -2.66, "lower_mark_eV": -3.8, "upper_mark_eV": -1.6}}, "states_at_the_fermi_level_per_eV_per_atom": 0.12, "mean_states_per_eV_per_atom_in_ranges_from_the_fermi_level": {"−1.5 to 0 eV": 0.39, "−0.3 to 0 eV": 0.099, "0 to 0.3 eV": 0.13, "0 to 1.5 eV": 0.31}, "shares_at_the_fermi_level_percent": {"Y 4d": 61, "Bi 6p": 30, "As 4p": 6, "the rest": 3}, "states_at_the_fermi_level_per_eV_per_atom_of_its_element": {"Y 4d": 0.14, "Bi 6s": 0.0, "Bi 6p": 0.095, "As 4s": 0.001, "As 4p": 0.058}}, "ground_state": {"method": "r²SCAN+rVV10", "program": "our DFT code", "energy_above_hull_meV_per_atom": 36, "magnetic_order": "none"}, "notes_on_the_results": {"notes": ["Part of Y 4d lies far down, among the s bands, which pull its lower mark down to −8.3 eV, and can pull its centre too, which comes out at −2.55 eV, so neither is given as a value.", "Within 1.5 eV of the Fermi level the density of states, per eV and atom and averaged over about 0.1 eV, is highest (0.77) at −1.30 eV. It stays above half of that from −2.88 to −0.83 eV, which reaches beyond those 1.5 eV. Within 1.5 eV of the Fermi level it is lowest (0.096) at −0.10 eV."]}, "run_times": {"this_property": ["Our DFT code, r²SCAN+rVV10 single point with density of states (8 atoms, 200 k-points, 1,215-point k-mesh for the density of states): 23 s on 16 vCPUs (AMD EPYC)."]}}